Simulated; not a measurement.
{"film": "amorphous In–La oxide (In:La = 5:1)", "defect": "an oxygen vacancy", "series": "Oxygen vacancies in amorphous In–La oxide (In:La = 5:1), from site to site", "method": "Plane-wave PAW DFT in our DFT code, at the one k-point (¼, ¼, ¼) and at the film's own fixed lattice. r²SCAN found the structures, with the middle of a smooth cutoff at 330 eV in the searches and then at 540 eV. HSE06, DD-PBE0 and HISS are single points at those structures, at 510 eV. DD-PBE0 has 1/ε∞ = 0.245 of exact exchange, by the film's calculated ε∞, and HISS is a double range-separated hybrid. An even number of electrons was relaxed without spin, and then tested for a lower magnetic state in r²SCAN, but in the hybrids only at saddles with a narrow gap. \"HSE06, relaxed\" is no single point, but has each structure converged again in HSE06. At each charge DFT relaxed starting structures about the site, and for a full shell that stayed there a learned potential proposed more. The lowest form at the site was taken, which needn't be the lowest in the cell. Where hops were searched, it then settled, step by step, into any lower minimum that it reaches with its electrons kept, either over less than 0.2 eV or, if that minimum is no hop away, by a way no higher than its lowest hop. Values are for the settled form unless they say otherwise. A vacancy lies at that O site of the perfect film which is left over when all O are matched to those by the least movement, so it can move while trapped electrons stay on some of the same metals. An ionised one often settles at another site, and its main level then includes that move. Annealing, which wasn't done, would let an ionised one find lower sites and the glass close up further about it, and so raise its levels. Where no other start held two electrons, some moved metals or an O by 1 to 3 Å to make room for them, and how fast such a form arises is unknown. A formation energy has the Fermi level at the conduction edge, counts O from ½O₂ and H from ½H₂ at rest, and has Kumagai and Oba's correction for a charge's images. A level (q/q′) is the Fermi level at which those charges tie. Levels are counted from the same method's conduction edge in the perfect cell, with its atoms at rest, so a negative one is in the gap and a positive one in the band. That edge is at Γ, from a 2×2×2 mesh. Electrons that spread over more than a quarter of the atoms are the band's, and give no value. Atoms' shares and charges, lengths and harmonic wavenumbers are r²SCAN's. A free energy adds the ideal gas and three modes for each atom that comes or goes, and no other change in the film's vibrations or edges. To see whether the glass itself had relaxed, each full shell's form was undone, with any missing O put back in the best of up to 25 holes. A form one hop away wasn't, and may include such a gain. It's the end of one of the lowest few hops, and others may end lower. A metal counts as bonded to O and to H within 2.65 and 2.45 Å for In and 3.2 and 2.9 Å for La. A bond to O is broken or made if it passes that by 0.15 Å on both sides. Coordinates are in Å from the O, the vacant site, the H or the middle of two H.", "film's_making": "The film is modelled by 6 cubic and periodic cells of 150 atoms, with no surface and no hydrogen of their own. They're fully oxidised (In at +3, La at +3), so no cation dopes them, and they have no carriers. A learned potential cooled each from a melt, at 30 K/ps from 1,900 to 700 K, at no pressure. Its cations began mixed at random, and cells so small can't show whether they would separate. r²SCAN relaxed the cells to zero pressure, though a cube keeps a shear stress, mostly of 1 to 2 GPa, and aged them: it put a vacancy (neutral, and +2) or a proton at each O, or a hydride beside each metal atom, relaxed, undid that and relaxed again, and kept forms that were over 0.04 eV lower with no O–O or metal–metal bond. A wider search can still find lower ones. A sputtered or ALD film isn't made so, and its structure may differ.", "known_errors": "A random sample of defects was repeated, across some tens of amorphous oxides of In or Sn with various other cations. At the same structures, 34 r²SCAN levels differed in VASP by 0.03 eV, and 70 formation energies by 0.05 (root mean squares; 2 and 4% of the gap). From each method's conduction edge, 136 levels lay on average 0.53 eV higher in r²SCAN than in the RPA with G₀W₀'s edge, and 0.38 higher in HSE06 (20 and 14% of G₀W₀'s gap). DD-PBE0's and HISS's differed from the RPA's by 2 and 4% of it (root mean squares), though their gaps are 19 and 23% wider. None of those was a one-electron level, or that of a hydroxyl's own search. The following tests are of the same methods in amorphous In–Ga–Zn oxides, and not in this film. At 34 sites r²SCAN's search was repeated with twice the effort and another seed. Of their 60 forms, 49 kept their energy within 0.05 eV. Seven came out lower, by up to 0.4 eV (about 30% of r²SCAN's gap), and four higher, by up to 0.75. Forms in five compositions were relaxed again in cells eight times as large, in r²SCAN at the lower cutoff and with no new search. Some bare vacancies then gave their electrons to the band, and fell by 0.4 to 1.5 eV (30% of r²SCAN's gap or more), so the small cell can hold forms that a film wouldn't. They were all three neutral ones whose filled level lay within 0.3 eV of the conduction edge, three of 13 from there to 0.7, and seven of nine at +1 within 0.6, but none of 13 deeper forms. With electrons kept at the defect, 39 levels moved by 0.05 eV (root mean square; 4% of that gap), and 81 formation energies by 0.06, but 20 others, in which more than five atoms move over 0.5 Å, by 0.18 (15%). Where the ionised vacancy barely stays at its site, how far it settles depends on the search. ", "lab_check": "Nothing that this method gives for defects in this film has been checked against measurements. Against six measured amorphous oxides with Sn or Mg, HSE06's gaps were on average 31% too narrow, and HISS's and DD-PBE0's 12 and 15% off (root mean squares). What follows is of the same method in oxides of In, Ga and Zn alone. We found no measured thermodynamic level or formation energy of this defect in an amorphous film, so those and their trends with composition are unchecked. In crystalline ZnO, each method makes the vacancy deep, with no stable +1 charge, as is observed. Its filled level's depth there was 32% (1.0 eV) less than its absorption peak's energy in HSE06, which misses our bar of 0.8 eV, and 9 to 11% less in DD-PBE0 and HISS. With no bar set, 53 neutral vacancies' filled levels in amorphous InGaZnO₄ were compared with the mean optical depths of states in two sorts of transistor, which were put down to vacancies only by comparison with DFT. On average HSE06's were 17 and 31% too shallow, DD-PBE0's 36 and 13% too deep, and HISS's within 15%. HSE06's gap of amorphous InGaZnO₄ is 21% under measured ones, and DD-PBE0's and HISS's are 8 to 9% over.", "cell": {"atoms": "In50 La10 O90", "side_Å": 12.82, "film's_density_g/cm³": 6.82}, "site": "cell 4, site 93 (In3La), an O that was chosen at random, apart from its cell's others", "that_O_in_the_perfect_film": {"its_metals_(and_how_many_O_each_has)": "In at 2.12 Å (6 O), In at 2.20 Å (5 O), In at 2.30 Å (6 O), La at 2.52 Å (9 O)", "Bader_charge_e": -1.33, "electron's_potential_energy_over_the_mean_at_O_eV": 0.18, "atoms_within_3.5_Å_xyz": "O 0.00 0.00 0.00; In 0.98 -0.37 -1.85; In -1.51 -1.36 0.84; In 1.92 0.87 0.93; La -1.31 2.12 -0.39; O -2.45 0.51 1.26; O 0.72 1.75 -2.26; O 2.80 0.12 -0.97; O 1.05 2.80 0.35; O -0.74 -1.17 2.71; O 0.92 1.42 2.69; O -1.68 -2.59 -0.81; O 2.60 -1.01 1.55; O -2.59 0.53 -1.85; O -0.39 -1.42 -3.00; In -1.24 1.10 2.92; O 1.66 -2.73 -1.36"}, "cell's_gap_eV": {"r²SCAN": 1.71, "HSE06": 2.6, "DD-PBE0": 3.26, "HISS": 3.45, "HSE06, relaxed": 2.65}, "calculated_static_permittivity_in_the_correction": 17.0, "charges": [{"charge": "+2", "starting_structures": "29, of which 2 went to another place or bonding", "film's_change": {"furthest_move": "O by 1.00 Å", "move_over_0.5_Å": "3 O and 3 In", "bonds_broken": "3 In–O", "bonds_made": "2 In–O"}, "atoms_within_3.5_Å_xyz": "O -1.05 -1.85 -0.87; O -2.25 0.48 1.14; In 1.24 -0.30 -2.25; In -1.79 -1.62 0.99; In 2.18 0.97 1.06; La -1.33 2.30 -0.47; O 2.68 0.17 -0.88; O 0.65 1.73 -2.23; O 1.07 2.68 0.37; O -0.71 -1.23 2.65; O 2.51 -1.01 1.56; O 0.93 1.36 2.70; O -2.52 0.70 -1.95; In -1.20 1.06 2.93", "formation_energy_eV": {"r²SCAN": 3.39, "HSE06": 3.44, "DD-PBE0": 4.04, "HISS": 4.43, "HSE06, relaxed": 3.44}, "of_which_the_images'_correction_in_r²SCAN_eV": 0.26, "a_lower_form_one_hop_away": {"hop": "the vacancy moves", "barrier_in_r²SCAN_eV": 0.32, "formation_energy_eV": {"r²SCAN": 2.9, "HSE06": 2.98, "DD-PBE0": 3.58, "HISS": 4.03, "HSE06, relaxed": 3.0}}}, {"charge": "+1", "starting_structures": "5, of which 5 gave electrons to the conduction band", "no_form": "r²SCAN found none here, and the hybrids weren't tried."}, {"charge": "0", "starting_structures": "35, of which 9 gave electrons to the conduction band", "trapped_electrons": {"of_the_highest_filled_level": "In with 4 O has 22% (and gains 0.71 e), In with 5 O has 15% (and gains 0.43 e)", "closest_of_those_metals": "In–In at 3.04 Å, against 3.79 in the perfect film"}, "film's_change": {"furthest_move": "In by 0.78 Å", "move_over_0.5_Å": "1 In and 1 O", "bonds_broken": "3 In–O", "bonds_made": "1 In–O"}, "atoms_within_3.5_Å_xyz": "In -0.73 -1.28 0.67; In 0.89 -0.37 -1.72; In 2.13 0.95 1.01; La -1.39 2.23 -0.42; O -2.34 0.65 1.08; O 0.66 1.74 -2.21; O 2.77 0.15 -0.93; O 1.06 2.72 0.37; O 0.91 1.37 2.66; O -1.16 -1.10 2.70; O -1.71 -2.57 -0.75; O -2.59 0.57 -1.90; In -1.27 1.09 2.88; O -0.40 -1.44 -2.99; O 2.80 -0.93 1.60; O 0.42 -3.09 1.31", "trapped_electrons'_Kohn–Sham_level_eV": {"r²SCAN": -0.85, "HSE06": -1.36, "DD-PBE0": -2.0, "HISS": -1.87, "HSE06, relaxed": -1.44}, "formation_energy_eV": {"r²SCAN": 4.12, "HSE06": 3.86, "DD-PBE0": 3.87, "HISS": 4.33, "HSE06, relaxed": 3.82}}], "level_(+2/0)_from_the_conduction_edge_eV": {"r²SCAN": 0.36, "HSE06": 0.21, "DD-PBE0": -0.09, "HISS": -0.05, "HSE06, relaxed": 0.19}, "that_level_with_the_lower_forms_one_hop_away_eV": {"r²SCAN": 0.61, "HSE06": 0.44, "DD-PBE0": 0.14, "HISS": 0.15, "HSE06, relaxed": 0.41}, "stable_charge_at_the_conduction_edge,_before_any_hop": {"r²SCAN": "+2", "HSE06": "+2", "DD-PBE0": "0", "HISS": "0", "HSE06, relaxed": "+2"}, "those_methods_agree_on_it": false, "notes": ["In DD-PBE0 and HISS, the other charge is the stable one after that hop."], "note_on_the_runs": "A run of rough relaxations has up to four, with the time of all and the steps of the longest.", "run_times": ["rough r²SCAN relaxations of a search, in our DFT code, 31 runs (149 to 150 atoms): 67 to 2,631 s each on 4 vCPUs (AMD EPYC, AMD EPYC 9755, Intel Xeon).", "relaxations with a learned potential, and not DFT, 2 runs (149 atoms): 5 to 6 s each on one shared H100.", "r²SCAN relaxation and single point, in our DFT code, 4 runs (149 to 150 atoms): 150 to 317 s each on 8 vCPUs (AMD EPYC, Intel Xeon).", "single points in HSE06, DD-PBE0, HISS, with the search for lower states, in our DFT code, 3 runs (149 to 150 atoms): 564 to 690 s each on 16 vCPUs (AMD EPYC).", "HSE06 relaxation and single point, in our DFT code, 3 runs (149 to 150 atoms): 410 to 1,160 s each on 16 vCPUs (AMD EPYC, Intel Xeon).", "the molecule O₂ in each method, in our DFT code (2 atoms): 634 s on 8 vCPUs (Intel Xeon).", "r²SCAN force constants by finite differences, in our DFT code (150 atoms): 440 s on 8 vCPUs (Intel Xeon).", "single points in r²SCAN, HSE06, DD-PBE0, HISS, with the search for lower states, in our DFT code (150 atoms): 2,549 s on 32 vCPUs (AMD EPYC).", "single points in HSE06, with the search for lower states, in our DFT code (150 atoms): 34 s on one H100."]}